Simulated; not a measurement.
{"formula": "V3Pd", "space_group": "Pm-3n", "property": "shifts of the vibrations at Γ with pressure", "method": {"name": "harmonic modes at Γ, from force constants by displacements in r²SCAN, in cells with 2% less and more volume, with the shape and atoms relaxed, in the same magnetic order", "program": "The DFT code, with our own scripts for the modes and their slopes", "known_error": "In our only test on a metal, Sb, the slope was nearly twice the measured one, while in 14 insulators without moments, half of 62 measured slopes, all under 10 cm⁻¹ per GPa, were met within 0.4."}, "notes": ["A Grüneisen parameter is −d ln ν/d ln V, and a slope is that times the frequency over the bulk modulus, both at zero pressure and 0 K.", "In our tests, two codes' Grüneisen parameters differed by up to 0.15 for lines above 170 cm⁻¹, and mostly by up to 0.4 for those from 90 to 150, and none under 90 was compared. For a line near 90 cm⁻¹ that pressure softens fast, they were −5.9 and −4.4.", "The magnetic order lowers the symmetry, and so splits some lines. Their means are given.", "The k-points can move a metal's low modes far: in our tests a denser mesh raised one by half in one metal, and made a large imaginary one real in another.", "The remaining notes are on the crystal's structure and ground state.", "r²SCAN can give a metal moments that are too large, or that the real one lacks, and can choose the wrong order."], "caution": "Some of these results are doubtful; see the notes after them.", "values": {"highest_mode_slope_cm-1_per_GPa": 2.5, "highest_mode_gruneisen_parameter": 1.52, "least_gruneisen_parameter_of_modes_from_50_cm-1": null, "modes": [{"frequency_cm-1": 118, "symmetry": "T2u", "allowed_in": "neither Raman nor infrared", "gruneisen_parameter": 0.7, "slope_cm-1_per_GPa": 0.5, "kinetic_energy_and_motion": "Pd 71%, V 29%"}, {"frequency_cm-1": 151, "symmetry": "T1u", "allowed_in": "infrared", "gruneisen_parameter": 1.4, "slope_cm-1_per_GPa": 1.2, "kinetic_energy_and_motion": "V 99%"}, {"frequency_cm-1": 197, "symmetry": "T1g", "allowed_in": "neither Raman nor infrared", "gruneisen_parameter": null, "slope_cm-1_per_GPa": null, "kinetic_energy_and_motion": "V 100%"}, {"frequency_cm-1": 217, "symmetry": "T1u", "allowed_in": "infrared", "gruneisen_parameter": 1.85, "slope_cm-1_per_GPa": 2.2, "kinetic_energy_and_motion": "Pd 58%, V 42%"}, {"frequency_cm-1": 259, "symmetry": "T2g", "allowed_in": "Raman", "gruneisen_parameter": null, "slope_cm-1_per_GPa": null, "kinetic_energy_and_motion": "V 100%"}, {"frequency_cm-1": 262, "symmetry": "T2u", "allowed_in": "neither Raman nor infrared", "gruneisen_parameter": 2.15, "slope_cm-1_per_GPa": 3.1, "kinetic_energy_and_motion": "V 71%, Pd 29%"}, {"frequency_cm-1": 275, "symmetry": "Eg", "allowed_in": "Raman", "gruneisen_parameter": 1.59, "slope_cm-1_per_GPa": 2.4, "kinetic_energy_and_motion": "V 100%"}, {"frequency_cm-1": 301, "symmetry": "A2g", "allowed_in": "neither Raman nor infrared", "gruneisen_parameter": 1.52, "slope_cm-1_per_GPa": 2.5, "kinetic_energy_and_motion": "V 100%"}], "bulk_modulus_GPa": 183}, "structure": {"cell": {"a": 4.799}, "sites": [["V", "6c", 0.25, 0, 0.5], ["Pd", "2a", 0, 0, 0]], "relaxed_in": "r²SCAN", "starting_structure": "a measured one from the Crystallography Open Database"}, "ground_state": {"method": "r²SCAN", "program": "dft", "energy_above_hull_meV_per_atom": 4, "magnetic_order": "antiferromagnetic"}, "notes_on_the_results": {"notes": ["The lines at 197 and 259 cm⁻¹ move too unevenly on the two sides to have a single slope. Squeezing and stretching give Grüneisen parameters of −0.22 and 1.80 at 197 cm⁻¹; −3.62 and 3.00 at 259 cm⁻¹. Any other figure for such a line is the mean of the two sides', and counts as no value.", "If it's really a metal, free electrons largely hide the infrared lines.", "Its harmonic spectrum, by frozen waves, isn't settled, since shifts of the atoms by about 0.003 Å changed the energy or the moments by more than harmonic forces allow. So its stability isn't known, and the same may have spoilt the numbers here.", "The remaining notes are on the crystal's structure and ground state.", "Learned potentials relaxed some other structures of this formula and put them higher, and DFT didn't calculate them, so one may still be lower."]}, "run_times": {"this_property": ["r²SCAN relaxation in a fixed cell, 6 runs (8 atoms, 864 k-points, spin-polarised): from 89 s (1 step) to 4.3 min (4 steps) on 16 vCPUs, summing to 17 min.", "r²SCAN finite-difference Γ-point phonons with their ground state, 3 runs (8 atoms, 864 k-points, spin-polarised): 33 to 48 min each on 16 vCPUs (AMD EPYC), summing to 2.1 h.", "Together these used 39 vCPU-hours."]}}